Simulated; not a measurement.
{"formula": "Cd3BeS4", "space_group": "I-42m", "property": "point defect", "of": {"defect": "Li on Be's site"}, "method": {"name": "r²SCAN supercell at one k-point, searched from several starting structures in PBEsol, corrected for its size, and set against HSE06's band edges", "program": "VASP 6.6.1, with our DFT code for the band edges and the permittivity, and pydefect 0.10.1 for the correction", "known_error": "Twenty-four acceptors' levels were 0.26 eV from measured ones on average, and mostly too deep; formation energies were 0.5 eV off for Schottky and Frenkel pairs, nearly all in halides, and a like calculation of neutral oxygen vacancies was 0.8 eV off."}, "notes": ["Charges from +3 to −1 were calculated, in a supercell of 48 atoms whose images lie 10.5 Å apart. There, at one mean-value k-point, away from Γ, VASP relaxed 16 defect structures with PBEsol, and then, with r²SCAN, the best at each charge that the defect held. A relaxation stops, often at its first step in the second functional, once it is predicted to gain under 4 meV more in the first or 8 meV in the second, and that gain is counted. One that runs out of steps may have up to 50 meV left. The size correction (after Kumagai and Oba) uses a static permittivity of 8.9 to 9.2 by axis.", "The remaining notes are on the crystal's structure and ground state.", "The gap in r²SCAN is typically 20 to 30% too narrow, by our tests."], "caution": "Some of these results are doubtful; see the notes after them.", "structure": {"cell": {"a": 5.634, "c": 11.119}, "sites": [["Cd", "2a", 0, 0, 0], ["Cd", "4d", 0, 0.5, 0.25], ["Be", "2b", 0, 0, 0.5], ["S", "8i", 0.2186, 0.2186, 0.3887]], "relaxed_in": "r²SCAN", "starting_structure": "a calculated one from the Alexandria database"}, "values": {"host_band_gap_eV": 2.71, "stable_charges": [1, -1], "transition_levels": [{"charges": "+1/-1", "above_valence_band_eV": 0.33, "below_conduction_band_eV": 2.38}], "formation_energy_with_fermi_level_at_valence_band_top_eV": {"+2": 1.49, "+1": 1.02, "0": 1.46, "-1": 1.67}, "formation_energy_with_fermi_level_in_mid_gap_eV": 0.32, "growth_for_these_energies": {"favours_the_defect": "most", "chemical_potentials_from_elements_at_0_K_eV": {"Li": -2.27, "Be": -2.44}, "in_equilibrium_with": ["the phases into which the crystal would decompose, in its place", "elemental S", "solid BeS from the Materials Project", "solid Li₂S from the Materials Project"]}}, "ground_state": {"method": "r²SCAN", "program": "our DFT code", "energy_above_hull_meV_per_atom": 32, "magnetic_order": "none"}, "notes_on_the_results": {"notes": ["Aligned by the mean electrostatic potential, HSE06's valence-band top lies 0.39 eV below r²SCAN's, and its conduction-band bottom 0.16 eV above r²SCAN's, whose gap is 2.15 eV with the supercell's settings. Unless it is said below, a deep level stays put while those edges move, so its depth changes by that edge's shift.", "The level (+1/−1) takes more than one electron at once (negative U), and there the charge 0 lies 0.11 eV higher.", "At a charge of −1, it has 4 S at 2.35 Å, where Be had 4 S at 2.14 Å. At a charge of +1, it has 4 S at 2.23 to 2.35 Å, where Be had 4 S at 2.14 Å, and lies 0.5 Å off the site, and 2 S atoms have moved 0.7 to 0.8 Å off their sites, and two S have formed a bond of 2.11 Å.", "These energies put the crystal 32 meV per atom above its competing phases of other formulas, so it is taken as level with them, which narrows the chemical potentials' range or fixes them.", "The following capture's numbers are only for information, and aren't settled, since its level may in truth be shallow. At a charge of 0 the defect can capture an electron from the conduction-band bottom, which frees 2.49 eV. The atoms then move, by 0.6 amu^½ Å in mass-weighted distance, and give 0.12 eV to phonons, so the emission peaks at 2.37 eV. Of that relaxation, 0.11 eV is the correction for the cell's size, mostly for the ions' polarisation beyond it. The motion and its forces are only those within the cell. They relax too little within the cell for the phonons' energy to be told from noise, but by a classical estimate the band is 0.18 eV wide at half its height at 300 K. As it came, that energy is 34 meV, for a Huang–Rhys factor of 3.5, which is only for information. The two states' parabolas cross 11.8 eV up, which is the classical barrier to capture without light. Any error in HSE06's gap passes into these energies. This capture is at the level (0/−1), 0.21 eV above the valence-band top and 2.49 eV below the conduction-band bottom. That isn't among the levels above, since the state at a charge of 0 misses being stable by 0.11 eV where it comes nearest. In that state, with one unpaired electron, it has 4 S at 2.35 Å, where Be had 4 S at 2.14 Å.", "With the Fermi level at the valence-band top, the formation energy is 2.40 eV at a charge of +3. By these runs that charge is never stable, and in a larger cell the defect may not keep it.", "With the Fermi level less than 1.03 eV below the conduction-band bottom its energy is below zero, so it would form until it had pushed the Fermi level back.", "At a charge of +2, where it isn't stable, the last carriers may be the band's own, which only so small a cell holds near the defect. This Li has no valence electron left to give once the defect's charge is −1, so at +1 the further holes are on the host's atoms. Only the nearest neighbours are listed, so longer bonds may be left out. HSE06 often makes so wide a gap too narrow, by a few tenths of an eV or, in the widest, by over 2 eV, so levels may lie further from one edge or both than is given, and one just inside the true gap may be missed. The edges' error also passes into the formation energies of charged states, and of those with a shallow or localised carrier."]}, "run_times": {"this_property": ["Our DFT code, r²SCAN single point (8 atoms, 75 k-points): 5 s on 4 vCPUs (AMD EPYC 9R45).", "Our DFT code, HSE06 single point with band energies (8 atoms, 75 k-points, bands at 2 k-points): 43 s on 16 vCPUs (Intel Xeon).", "Our DFT code, r²SCAN single point with band energies (8 atoms, 5×5×5 k-mesh, bands at 4 k-points): 8 s on 4 vCPUs (Intel Xeon Platinum 8175M).", "Our DFT code, r²SCAN DFPT Γ-point phonons, permittivity and Born charges with their ground state (8 atoms, 5×5×5 k-mesh, further k-points of its own for the field's response): 28 s on 16 vCPUs (AMD EPYC).", "pydefect, finite-size charge corrections, 21 runs: 2 to 3 s each on 4 vCPUs (AMD EPYC), summing to 53 s.", "Its runs, timed or not, include those on the perfect crystal, and any on an element, but not those behind its hull of competing phases."]}}